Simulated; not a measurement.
{"formula": "SrCo(CO3)2", "space_group": "P-1", "property": "phonon spectrum", "method": {"name": "harmonic phonons by finite displacements in r²SCAN+U", "program": "Our DFT code for the forces and phonopy 4.13 for the interpolation, with our own scripts for the force constants and sums", "known_error": "In our tests of r²SCAN, 11 of 136 crystals with a measured structure had an imaginary mode, and in 7 crystals whose lowest mode was at 20i to 73i cm⁻¹, VASP's lay within 9 cm⁻¹ of it."}, "notes": ["The force constants are from frozen waves at 8 distinct wavevectors, on a superlattice that is at least 9 Å across.", "The LO–TO splitting is from Born charges and ε∞ found by perturbation theory in our DFT code with PBEsol+U, on the crystal as relaxed in PBEsol+U, with a U of 3.32 eV on Co, so the longitudinal modes and the highest frequency are less sure than the rest.", "The optical frequencies at Γ are without the shift of the longitudinal modes.", "The zone's boundary is listed only where a wave doubles the cell.", "The dispersion's lines are in the reciprocal axes of the conventional cell, and run from Γ up to the wave that doubles the primitive cell. A point with * is interpolated, which is least sure for the lowest branches, and can make a real mode imaginary. At ζ = 0 the longitudinal modes have their shift for that direction. On a superlattice under 10 Å across, a low mode with * can be off by half or more, as one was in our test of HfVGe.", "A negative frequency is an imaginary one.", "Wavevectors q are in the reciprocal axes of the conventional cell.", "The remaining notes are on the crystal's structure and ground state.", "The crystal's structure is within 0.1 Å of space group R-3.", "In our tests on oxides, the gap in r²SCAN with a U missed measured ones by 0.5 eV on average, and was about as often too wide as too narrow.", "r²SCAN+U can choose the wrong magnetic order, or give one to a crystal that really has none.", "With a U, an order of the d orbitals can distort a crystal far more than it really does."], "caution": "Some of these results are doubtful; see the notes after them.", "values": {"has_imaginary_modes": true, "most_imaginary_frequency_cm-1": -19, "most_imaginary_at": "q = (1/2, 1/2, 1/2)", "highest_frequency_cm-1": 1552, "optical_frequencies_at_gamma_cm-1": [87, 104, 107, 145, 149, 172, 182, 195, 224, 279, 284, 286, 302, 309, 346, 706, 709, 711, 715, 856, 862, 1098, 1100, 1410, 1411, 1416, 1421], "highest_longitudinal_frequency_at_gamma_cm-1": 1552, "frequencies_at_zone_boundary_cm-1": {"q = (1/2, 1/2, 1/2)": [-19, 86, 97, 107, 112, 153, 154, 171, 176, 214, 218, 239, 270, 293, 306, 317, 321, 331, 696, 701, 713, 716, 858, 860, 1094, 1096, 1403, 1438, 1455, 1536], "q = (1/2, 0, 0)": [16, 85, 104, 107, 111, 155, 158, 169, 179, 200, 215, 243, 270, 287, 309, 315, 322, 332, 698, 703, 711, 716, 857, 860, 1094, 1097, 1407, 1436, 1453, 1538], "q = (0, 1/2, 1/2)": [26, 86, 96, 105, 109, 149, 150, 163, 172, 215, 219, 236, 262, 295, 312, 315, 322, 333, 702, 704, 709, 713, 858, 860, 1094, 1097, 1405, 1435, 1455, 1536], "q = (1/2, 1/2, 0)": [43, 54, 105, 115, 118, 146, 174, 180, 193, 193, 199, 229, 274, 277, 302, 315, 329, 332, 694, 703, 711, 718, 858, 860, 1094, 1096, 1412, 1440, 1472, 1528], "q = (1/2, 0, 1/2)": [49, 65, 104, 115, 122, 145, 164, 183, 187, 193, 208, 223, 266, 278, 307, 316, 330, 330, 697, 703, 710, 718, 857, 860, 1094, 1097, 1415, 1438, 1472, 1528], "q = (0, 1/2, 0)": [54, 57, 104, 114, 119, 140, 161, 178, 188, 193, 204, 228, 268, 277, 306, 316, 331, 331, 701, 707, 708, 713, 858, 860, 1094, 1097, 1413, 1442, 1470, 1528], "q = (0, 0, 1/2)": [72, 74, 80, 81, 127, 128, 131, 138, 153, 191, 199, 212, 259, 266, 304, 316, 360, 361, 705, 710, 710, 716, 865, 866, 1099, 1100, 1397, 1401, 1430, 1431]}, "dispersion_cm-1": {"(ζ, 0, 0)": {"ζ = 0": [0, 0, 0, 91, 105, 123, 145, 149, 172, 192, 201, 224, 279, 284, 286, 309, 346, 361, 706, 710, 711, 716, 857, 862, 1098, 1100, 1411, 1416, 1421, 1530], "ζ = 1/4*": [50, 67, 87, 97, 120, 123, 155, 168, 183, 196, 203, 207, 275, 283, 304, 309, 336, 349, 700, 708, 712, 715, 857, 861, 1095, 1099, 1405, 1426, 1440, 1535], "ζ = 1/2": [16, 85, 104, 107, 111, 155, 158, 169, 179, 200, 215, 243, 270, 287, 309, 315, 322, 332, 698, 703, 711, 716, 857, 860, 1094, 1097, 1407, 1436, 1453, 1538]}, "(0, ζ, 0)": {"ζ = 0": [0, 0, 0, 90, 106, 124, 145, 149, 172, 182, 204, 224, 279, 284, 294, 309, 346, 357, 706, 710, 711, 715, 856, 862, 1098, 1100, 1410, 1416, 1421, 1544], "ζ = 1/8*": [-8, 35, 68, 90, 104, 122, 148, 162, 169, 188, 207, 218, 280, 280, 298, 309, 343, 351, 706, 709, 711, 714, 856, 862, 1097, 1100, 1410, 1421, 1427, 1542], "ζ = 1/4*": [15, 67, 91, 98, 108, 134, 158, 164, 176, 196, 207, 217, 275, 279, 300, 313, 334, 342, 705, 709, 711, 712, 857, 861, 1095, 1099, 1411, 1431, 1443, 1538], "ζ = 1/2": [54, 57, 104, 114, 119, 140, 161, 178, 188, 193, 204, 228, 268, 277, 306, 316, 331, 331, 701, 707, 708, 713, 858, 860, 1094, 1097, 1413, 1442, 1470, 1528]}, "(0, 0, ζ)": {"ζ = 0": [0, 0, 0, 103, 107, 136, 145, 149, 172, 182, 195, 225, 279, 284, 287, 302, 346, 370, 706, 709, 711, 715, 862, 867, 1098, 1100, 1410, 1411, 1416, 1421], "ζ = 1/4*": [42, 42, 75, 97, 99, 135, 138, 141, 168, 188, 204, 212, 266, 274, 298, 311, 351, 368, 705, 710, 711, 715, 863, 867, 1099, 1100, 1401, 1404, 1425, 1427], "ζ = 1/2": [72, 74, 80, 81, 127, 128, 131, 138, 153, 191, 199, 212, 259, 266, 304, 316, 360, 361, 705, 710, 710, 716, 865, 866, 1099, 1100, 1397, 1401, 1430, 1431]}}, "density_of_states": {"bin_width_cm-1": 100, "percent_of_modes": [10, 22, 15, 13, 0, 0, 1, 12, 7, 0, 7, 0, 0, 0, 10, 3], "percent_imaginary": 0.1}, "mean_frequency_cm-1": null, "zero_point_energy_meV_per_atom": null, "vibrational_entropy_J_per_K_mol_atoms": null, "isochoric_heat_capacity_J_per_K_mol_atoms": null}, "structure": {"cell": {"a": 4.904, "b": 4.908, "c": 6.219, "alpha": 90.47, "beta": 112.91, "gamma": 119.58}, "sites": [["Sr", "1a", 0, 0, 0], ["Co", "1g", 0, 0.5, 0.5], ["C", "2i", 0.4783, 0.2378, 0.7183], ["O", "2i", 0.2352, 0.5293, 0.2756], ["O", "2i", 0.2485, 0.2903, 0.7236], ["O", "2i", 0.4325, 0.9569, 0.7242]], "relaxed_in": "r²SCAN+U (U = 2.3 eV on Co)", "starting_structure": "a guess, made by putting other elements into a known structure and scaling its cell"}, "ground_state": {"method": "r²SCAN+U", "program": "our DFT code", "energy_above_hull_meV_per_atom": 26, "magnetic_order": "antiferromagnetic"}, "notes_on_the_results": {"notes": ["There are imaginary modes at 1 of the 8 wavevectors that were calculated. The lowest calculated mode is 19i cm⁻¹ at q = (1/2, 1/2, 1/2). It has 43% of its kinetic energy on Sr, 38% on O and 15% on Co. O moves furthest. So the crystal would probably distort at 0 K, unless zero-point motion prevents it. Heat can make such a structure stable, which harmonic phonons can't show.", "The sums over the modes don't count as values, since they need every mode to be real. With every imaginary mode taken as a real one of the same size, the sums over the zone give a mean frequency of 537 cm⁻¹, a zero-point energy of 99.8 meV per atom, and at 298 K an entropy of 19.1 and a heat capacity of 15.9 J/(K·mol of atoms). The lowest gap in the spectrum runs from 243 to 259 cm⁻¹.", "The forces are those of its calculated antiferromagnetic order at 0 K.", "Its d or f orbitals are ordered, and how its modes split depends on which of their states the search found.", "The remaining notes are on the crystal's structure and ground state.", "The crystal's relaxation began in space group R-3 with 10 atoms in the primitive cell, and didn't keep that symmetry."]}, "run_times": {"this_property": ["Our DFT code, r²SCAN+U single point, 153 runs (spin-polarised): from 8 s (20 atoms, 48 k-points) to 39 s (40 atoms, 24 k-points) on 16 vCPUs (AMD EPYC), summing to 58 min.", "Our DFT code, PBEsol+U single point, 4 runs (20 atoms, spin-polarised): from 9 s (24 k-points, light settings) to 17 s (40 k-points) on 4 vCPUs (AMD EPYC), summing to 50 s.", "Our DFT code, PBEsol+U single point (20 atoms, 168 k-points, spin-polarised): 14 s on 16 vCPUs (AMD EPYC).", "Our DFT code, PBEsol+U search for the lowest filling of the orbitals, 2 runs (20 atoms, 18 k-points, spin-polarised, light settings): 9 to 73 s each on 4 vCPUs (AMD EPYC).", "Our DFT code, PBEsol+U relaxation (20 atoms, 40 k-points, spin-polarised, 6 steps): 13 s on 16 vCPUs (AMD EPYC).", "Our DFT code, PBEsol+U single point with band energies, 2 runs (20 atoms, 168 k-points, spin-polarised): 19 s (bands at 45 k-points) and 31 s (bands at 187 k-points) on 16 vCPUs (AMD EPYC).", "Our DFT code, PBEsol+U DFPT permittivity and Born charges with their ground state (20 atoms, 80 k-points, further k-points of its own for the field's response, spin-polarised): 1.9 min on 16 vCPUs (AMD EPYC).", "phonopy, phonon spectrum and thermal properties from given force constants (10 atoms): 5 s on 4 vCPUs (Intel Xeon).", "phonopy, phonon density of states from given force constants (10 atoms): 3 s on 4 vCPUs (Intel Xeon).", "phonopy, phonon dispersion from given force constants (10 atoms): 1 s on 4 vCPUs (Intel Xeon).", "Together these used 16 vCPU-hours."]}}